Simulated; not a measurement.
{"formula": "LiNdGe", "space_group": "P-62m", "property": "plasma frequency and Fermi velocity", "method": {"name": "r²SCAN", "program": "Our DFT code and BoltzTraP2 26.3.1", "known_error": "In our tests on 28 metals, its plasma frequencies missed the measured ones by 13% in the median and were mostly too high, most of all in the magnets Fe and FeSn, at 1.7 and 2.6 times the measured."}, "notes": ["BoltzTraP2 interpolated the bands from 1430 irreducible k-points. The sums over the Fermi surface are at 300 K, without spin–orbit coupling. The plasma frequency is Drude's, unscreened. All electrons are taken to have one mean free path λ, which isn't calculated. Correlations that make electrons heavier are left out.", "The remaining notes are on the crystal's structure and ground state.", "Nd is calculated as trivalent, with its 4f electrons held in the core, so their moment and levels are left out. Its PAW file is pslibrary's, regenerated with an added f projector that was set by agreement with VASP."], "caution": "Some of these results are doubtful; see the notes after them.", "values": {"plasma_frequency_eV": 0.56, "rms_fermi_velocity_1e5_m_per_s": 3.84, "resistivity_times_mean_free_path_1e-16_ohm_m2": 720, "lowest_plasma_frequency_eV": 0.37, "highest_plasma_frequency_eV": 0.81, "resistivity_times_mean_free_path_along_best_axis_1e-16_ohm_m2": 396, "resistivity_times_mean_free_path_along_worst_axis_1e-16_ohm_m2": null}, "structure": {"cell": {"a": 7.316, "c": 4.353}, "sites": [["Li", "3f", 0.2326, 0, 0], ["Nd", "3g", 0.5822, 0, 0.5], ["Ge", "1b", 0, 0, 0.5], ["Ge", "2c", "1/3", "2/3", 0]], "relaxed_in": "r²SCAN", "starting_structure": "a calculated one from the Materials Project"}, "ground_state": {"method": "r²SCAN", "program": "our DFT code", "energy_above_hull_meV_per_atom": 0, "magnetic_order_without_4f_moments": "none"}, "notes_on_the_results": {"notes": ["The plasma frequency is 0.37 eV in the ab plane and 0.81 along c, with a root mean square of 0.56. On their own k-mesh, these sums have 0.018 states per eV and atom at the Fermi level.", "The resistivity times λ is 1200 × 10⁻¹⁶ Ω m² in the ab plane and 396 along c, with a harmonic mean of 720. A product of over 999 isn't given as a value, since it is only rough, and the k-mesh's noise can make it far too low.", "In this method it has few carriers, whose number rests on a slight overlap of the bands, so these figures are only rough.", "The remaining notes are on the crystal's structure and ground state.", "The ground state's bands, in r²SCAN, touch or overlap only slightly, and that functional can close a real gap."]}, "run_times": {"this_property": ["Our DFT code, r²SCAN single point with band energies, 2 runs (9 atoms, 243 k-points): 19 s (bands at 48 k-points) and 32 s (bands at 96 k-points) on 4 vCPUs (AMD EPYC).", "Our DFT code, r²SCAN single point with band energies, 7 runs (9 atoms, 243 k-points): from 14 s (bands at 320 k-points) to 38 s (bands at 1,430 k-points) on 16 vCPUs (AMD EPYC), summing to 2.4 min.", "BoltzTraP2, band interpolation and Boltzmann transport, 5 runs (9 atoms): from 2 s (5 bands, 48 irreducible k-points) to 17 s (5 bands, 1,430 irreducible k-points) on 4 vCPUs (AMD EPYC), summing to 30 s.", "Together these used 43 vCPU-minutes."]}}